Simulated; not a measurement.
{"formula": "Hg2GeO4", "space_group": "Fddd", "property": "point defect", "of": {"defect": "interstitial Ge"}, "method": {"name": "HSE06 supercell at one k-point, with the atoms held where r²SCAN+rVV10 left them after a search in PBEsol, and corrected for its size", "program": "VASP 6.6.1, with our DFT code for the band gap and the permittivities, and pydefect 0.10.1 for the correction"}, "notes": ["Charges from +4 to 0 were calculated, in a supercell of 56 atoms whose images lie 10.2 Å apart. There, at one mean-value k-point, away from Γ, VASP relaxed 19 defect structures with PBEsol, and then, with r²SCAN+rVV10, the best at each charge that the defect held. A relaxation stops, often at its first step in the second functional, once it is predicted to gain under 4 meV more in the first or 8 meV in the second, and that gain is counted. One that runs out of steps may have up to 50 meV left. The size correction (after Kumagai and Oba) uses a static permittivity of 8.8 to 14.6 by axis.", "VASP then ran HSE06 on four of the defect's structures and on the perfect cell, with the atoms held. Those are the states that were stable in r²SCAN or might become so, and the hybrid hasn't tested any other charge. The valence-band top is the perfect cell's highest level, moved by r²SCAN's step from its k-point to the true top, and the gap of 2.3 eV is HSE06's by our DFT code. These values leave out spin–orbit coupling, which hardly changes the ground state's gap.", "Only its likeliest places were calculated, so a lower one may have been missed. Only the nearest neighbours are listed, so longer bonds may be left out.", "A shallow level's depth isn't the hybrid's own, since the model takes its mass and permittivity from the study in r²SCAN.", "The remaining notes are on the crystal's structure and ground state.", "The gap in r²SCAN+rVV10 is typically 20 to 30% too narrow, by our tests."], "caution": "Some of these results are doubtful; see the notes after them.", "values": {"host_band_gap_eV": 2.29, "stable_charges": [4, 2, 1, 0], "further_charges_may_be_stable": true, "transition_levels": [{"charges": "+4/+2", "above_valence_band_eV": 1.34, "below_conduction_band_eV": 0.95}, {"charges": "+2/+1", "above_valence_band_eV": 2.11, "below_conduction_band_eV": 0.18, "kind": "shallow donor"}, {"charges": "+1/0", "above_valence_band_eV": 2.24, "below_conduction_band_eV": 0.04, "kind": "shallow donor"}]}, "structure": {"origin_choice": 2, "cell": {"a": 6.639, "b": 10.483, "c": 11.529}, "sites": [["Hg", "16f", 0.125, 0.4512, 0.125], ["Ge", "8a", 0.125, 0.125, 0.125], ["O", "32h", 0.0187, 0.268, 0.4584]], "relaxed_in": "r²SCAN+rVV10", "starting_structure": "a measured one from the Crystallography Open Database"}, "ground_state": {"method": "r²SCAN+rVV10", "program": "our DFT code", "energy_above_hull_meV_per_atom": 18, "magnetic_order": "none"}, "notes_on_the_results": {"notes": ["As the Fermi level rises through the gap, the defect's charge goes from +4 to +2, then +1, then 0. (+4/+2) lies 1.34 eV above the valence-band top and 0.95 eV below the conduction-band bottom. It takes more than one electron at once (negative U), and there the charge +3 lies 0.79 eV higher. (+2/+1) is shallow: no deeper state of its electron was found, and a hydrogen-like model with a calculated band mass of 0.4 free-electron masses binds it by roughly 0.18 eV. (+1/0) is shallow: no deeper state of its electron was found, and a hydrogen-like model with a calculated band mass of 0.4 free-electron masses binds it by roughly 0.045 eV. No negative state was found to be stable in the gap.", "Counting from the valence-band top, the study from r²SCAN+rVV10's energies, in the same gap, has (+4/+2) at 1.18 eV; (+2/+1) shallow, about 0.18 eV from the conduction-band bottom by a hydrogen-like model; (+1/0) shallow, about 0.045 eV from the conduction-band bottom by a hydrogen-like model.", "At a charge of +2, it has 3 O at 1.85 to 1.91 Å, and one O atom has moved 0.9 Å towards it. At a charge of +4, it has 5 O at 1.76 to 2.00 Å, and one Ge atom has moved 1.3 Å away from it.", "At a charge of +4 and +3 at least one starting structure didn't settle, or rearranged the whole cell, and is left out. No run was made at a negative charge, since the search stops where PBEsol shows no level of the defect's own for more electrons, so such a state isn't ruled out.", "The remaining notes are on the crystal's structure and ground state.", "Learned potentials relaxed some other structures of this formula and put them higher, and DFT didn't calculate them, so one may still be lower."], "on_the_method": {"known_error": "This sort of defect wasn't checked systematically, but donors' levels deeper than 0.1 eV were 0.3 eV from measured ones on average, and anion vacancies' 0.5 eV."}}, "run_times": {"this_property": ["Our DFT code, r²SCAN single point, 2 runs (14 atoms): 8 s (45 k-points) and 15 s (6×6×6 k-mesh) on 4 vCPUs (AMD EPYC).", "Our DFT code, r²SCAN single point with band energies, 3 runs (14 atoms): from 8 s (45 k-points, bands at 12 k-points) to 14 s (45 k-points, bands at 58 k-points) on 4 vCPUs (AMD EPYC), summing to 33 s.", "Our DFT code, HSE06 single point with band energies (14 atoms, 105 k-points, bands at 3 k-points): 2.0 min on 16 vCPUs (AMD EPYC).", "Our DFT code, r²SCAN DFPT Γ-point phonons, permittivity and Born charges with their ground state (14 atoms, 5×5×5 k-mesh, further k-points of its own for the field's response): 86 s on 16 vCPUs (AMD EPYC).", "pydefect, finite-size charge corrections, 22 runs: 1 to 3 s each on 4 vCPUs, summing to 46 s.", "Its runs, timed or not, include those on the perfect crystal, and the semilocal search for the defect's structures."]}}